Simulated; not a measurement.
{"molecule": "Mo(NtBu)(NMe2)2", "what": "How (tert-butylimido)bis(dimethylamido)molybdenum ionises, takes up an electron and breaks into ions, in the gas", "formula": "C8H21MoN3", "ligands": {"NtBu": "tert-butylimido", "NMe2": "dimethylamido"}, "about": "Each species is calculated as one molecule in vacuum, in its lowest form found. Molecules are chosen to fill series, and some have never been made.", "series": ["The ions of M(NtBu)(NMe2)2, in the gas", "The ions of Mo(NtBu)X2, in the gas", "The ions of Mo(NtBu)ₙ(NMe2)2, in the gas", "The ions of Mo(NtBu)(NMe2)ₙ, in the gas", "Ions by the loss of NtBu from M(NtBu)(NMe2)2, in the gas", "Ions by the loss of NtBu from Mo(NtBu)X2, in the gas", "Ions by the loss of NtBu from Mo(NtBu)(NMe2)ₙ, in the gas", "Ions by the loss of NMe2 from M(NtBu)(NMe2)2, in the gas", "Ions by the loss of X from Mo(NtBu)X2, in the gas", "Ions by the loss of NMe2 from Mo(NtBu)ₙ(NMe2)2, in the gas"], "method": {"program": "PySCF 2.15.1, with density fitting. Our own code converges most of its orbitals, by direct minimisation, moves the atoms, and does some of its sums in a faster order.", "structures": "Relaxed in ωB97X-D3(BJ) and def2-TZVP (def2-SVP on C and H past 12 atoms), with core potentials beyond Kr, and with diffuse s and p functions for an anion. Differences of its forces gave the harmonic vibrations. Hirshfeld's charges and spins rest on spherical, spin-restricted Hartree–Fock atoms in their ground configurations, with fractional fillings.", "search": "A neutral's shapes, conformers and spins were searched with the learned potential OrbMol-v2, and then with DFT. Each ion was relaxed in its likely spins, first in def2-SVP, from the neutral's structure, from forms that the potential proposed and, with up to 8 atoms, from stretched and bent ones. NMe2⁺ also started with a hydrogen moved on to the radical's N, O or S. An ion is given in the lowest form that any start reached, even if its bonds changed. Other isomers weren't searched for, and may lie lower.", "energies": "Differences of single points on those structures, with all electrons and scalar relativity (X2C), in x2c-TZVPPall with diffuse s, p and d functions (on H, x2c-TZVPall with a diffuse s). Each electronic state is the lowest found in ωB97X-D3(BJ), and the other methods start from it. Open shells are unrestricted, and so is a singlet where that was found to lower it. The main method is ωB97M-V, whose VV10 term is added after convergence, and B2GP-PLYP is a double hybrid. Each species has the spin that is lowest in ωB97M-V, unless all three other functionals put another lower. PBE0, and r²SCAN more so, tend to spread a hole or an extra electron too widely, which makes such ions too stable. An anion counts only if it holds its electron, in ωB97M-V and at its own structure, since the energy of one that doesn't depends on the basis.", "shared_terms": "Every method's value includes the same spin–orbit shift, from two-component X2C with Boettger's screening, in a split-valence basis, with 30% exact and 70% non-collinear Slater exchange, whose spin part is scaled where a transition metal's spin would otherwise change. In tests that scaling itself lowered a state by up to 0.14 eV (2% of an ionisation energy), and which states had it isn't recorded. The shift can also miss much of a degenerate level's lowering, which matters most in small radicals of heavy metals. Adiabatic values and thresholds are for 0 K, with the same unscaled zero-point energies. Vertical ones have none. An affinity is positive where the anion lies below the neutral.", "neutrals_whose_search_was_refined_in_PBE0-D3(BJ)_in_dft": ["Mo(NMe2)2", "NMe2"]}, "checks_against_measurements": ["On 24 measured vertical ionisation energies of transition metals' compounds (d⁰ and d¹⁰ halides and oxides, metallocenes and two carbonyls), ωB97M-V is off by a mean of 0.22 eV (2.3%), which passes the limit of 5% that was set beforehand, as do its trends. It had no case like this one, so this counts as unchecked.", "On 23 measured adiabatic ionisation energies of transition metals' compounds (small oxides, carbonyls, Cp compounds and three monofluorides), ωB97M-V is off by a mean of 0.22 eV (2.9%), which passes the limit of 5% that was set beforehand, as do its trends. It had no case like this one, so this counts as unchecked.", "On 36 measured adiabatic electron affinities of transition metals' compounds (mostly oxides and carbonyls, with only two halides), ωB97M-V is off by a mean of 0.20 eV (9.8%), which passes the limit of 12% that was set beforehand, as do its trends. It had no case like this one, so this counts as unchecked.", "On 14 measured vertical detachment energies (two thirds of them of metal halides' closed-shell anions), ωB97M-V is off by a mean of 0.13 eV (2.7%), but that is too few to judge. It gave no value for 1 more. Its mean signed error is -2.0%, and its largest is 0.22 eV. Its differences between related molecules are 17% off, and 5 of the 5 that are clearly not zero have the right sign. The other methods' mean errors are PBE0-D3(BJ) 11.1% on 14, r²SCAN-D4 15.0% on 14, B2GP-PLYP-D3(BJ) 5.4% on 14, CCSD(T) 1.2% on 14.", "On 16 measured thresholds of dissociative ionisation (of halomethanes, three hydrides and three carbonyls), ωB97M-V is off by a mean of 0.25 eV (2.1%), which passes the limit of 3% that was set beforehand, as do its trends. It had no case like this one, so this counts as unchecked.", "Vertical affinities and the other thresholds have no check of their own."], "check_of_the_search": "120 of these molecules, of up to 25 atoms, were drawn at random and calculated again from other starts, with twice the search. Of 63 main-group ones, 59 kept their ionisation energies and adiabatic affinity within 0.05 eV (about 0.5% of an ionisation energy), and in 1 a value changed by over 0.2 eV or only one search found the ion. Of 57 with a transition metal, 54 kept their ionisation energies and adiabatic affinity within 0.05 eV (about 0.5% of an ionisation energy), and in none a value changed by over 0.2 eV or only one search found the ion.", "check_in_a_second_code": "Psi4 1.11 repeated ωB97M-V's single points for 56 small molecules drawn at random, from its own first guess and with no search for the electronic state. Of 99 adiabatic ionisation energies and affinities, 88 agree within 0.02 eV (about 0.2% of an ionisation energy, or 1% of an affinity), and 9 differ by over 0.1 eV. In 8 of those Psi4's total energies are the higher, as they would be if it stopped in a higher state. The median difference is 0.3 meV. ", "doubts": ["Some of these results are doubtful; see the notes after them."], "ionisation": {"vertical_ionisation_energy": {"eV": {"ωB97M-V": 5.71, "PBE0-D3(BJ)": 5.39, "r²SCAN-D4": 5.26, "B2GP-PLYP-D3(BJ)": 5.5}, "agreement": "They agree on its sign, and span 0.45 eV (8% of ωB97M-V's).", "of_which_eV": {"spin–orbit": 0.0}}, "adiabatic_ionisation_energy": {"eV": {"ωB97M-V": 5.68, "PBE0-D3(BJ)": 5.4, "r²SCAN-D4": 5.29, "B2GP-PLYP-D3(BJ)": 5.48}, "agreement": "They agree on its sign, and span 0.39 eV (7% of ωB97M-V's).", "of_which_eV": {"zero-point": 0.03, "spin–orbit": 0.0}}, "the_ion's_relaxation_from_the_neutral's_structure_in_ωB97M-V_eV": -0.05, "the_orbital_that_is_emptied_in_ωB97M-V": {"percent_on": {"Mo 4d": 70, "Mo 5s": 23}, "rms_radius_Å": 1.5, "without_that_electron_it_is_a": "doublet"}}, "attachment": {"adiabatic_electron_affinity": {"eV": {"ωB97M-V": 0.64, "PBE0-D3(BJ)": 0.61, "r²SCAN-D4": 0.61, "B2GP-PLYP-D3(BJ)": 0.4}, "agreement": "They agree on its sign, and span 0.24 eV (38% of ωB97M-V's).", "of_which_eV": {"zero-point": 0.12, "spin–orbit": 0.0}}, "anion's_vertical_detachment_energy": {"eV": {"ωB97M-V": 0.76, "PBE0-D3(BJ)": 0.55, "r²SCAN-D4": 0.56, "B2GP-PLYP-D3(BJ)": 0.77}, "agreement": "They agree on its sign, and span 0.22 eV (29% of ωB97M-V's).", "of_which_eV": {"spin–orbit": 0.0}}, "the_extra_electron's_orbital_in_the_relaxed_anion_in_ωB97M-V": {"percent_on": {"Mo 4d": 64, "Mo 5s": 31}, "rms_radius_Å": 1.8, "without_that_electron_it_is_a": "triplet"}, "notes": ["At the neutral's structure, Mo(NtBu)(NMe2)2⁻ isn't bound in these calculations, so no vertical affinity is given."]}, "breaking": {"a_threshold_is": "The least energy that an electron has to bring, for two parts at rest in their lowest forms. An ion can appear later than that, since no barrier or rate of breaking is calculated, and attachment happens only at the molecule's resonances, which aren't calculated either. A negative threshold means that the step gives out energy. To break a bond into neutrals or an ion pair, an electron usually has to excite the molecule first, which can take several eV more than the energy given. Only the breaks that are listed were calculated, and another, such as one within a ligand or the loss of H2 or HX, may need less.", "breaks": [{"parts": [{"species": "Mo(NMe2)2", "name": "bis(dimethylamido)molybdenum", "spins": {"Mo(NMe2)2": "quintet", "Mo(NMe2)2⁺": "quartet", "Mo(NMe2)2⁻": "quartet"}, "in_ωB97M-V_eV": {"adiabatic ionisation energy": 5.84, "adiabatic electron affinity": 0.59}}, {"species": "NtBu", "name": "tert-butylnitrene", "spins": {"NtBu": "triplet", "NtBu⁺": "doublet", "NtBu⁻": "doublet"}, "in_ωB97M-V_eV": {"adiabatic ionisation energy, to NtBu⁺ (rearranged)": 6.0, "adiabatic electron affinity": 0.28}, "notes": ["NtBu⁺ has 1 stretched or broken C–C bond (2.60 Å) and 1 new C–N contact at a bonding distance (1.42 Å)."]}], "thresholds": [{"bond dissociation energy at 0 K": "Mo(NtBu)(NMe2)2 → Mo(NMe2)2 + NtBu", "eV": {"ωB97M-V": 4.61, "PBE0-D3(BJ)": 4.34, "r²SCAN-D4": 4.44, "B2GP-PLYP-D3(BJ)": 5.19}, "agreement": "They agree on its sign, and span 0.85 eV (18% of ωB97M-V's).", "of_which_eV": {"zero-point": -0.15, "spin–orbit": 0.01}}, {"dissociative ionisation": "e⁻ + Mo(NtBu)(NMe2)2 → Mo(NMe2)2⁺ + NtBu + 2 e⁻", "eV": {"ωB97M-V": 10.45, "PBE0-D3(BJ)": 10.12, "r²SCAN-D4": 10.13, "B2GP-PLYP-D3(BJ)": 10.87}, "agreement": "They agree on its sign, and span 0.75 eV (7% of ωB97M-V's).", "of_which_eV": {"zero-point": -0.11, "spin–orbit": 0.0}, "dissociation_energy_of_Mo(NtBu)(NMe2)2⁺_into_these_in_ωB97M-V_eV": 4.76}, {"dissociative ionisation": "e⁻ + Mo(NtBu)(NMe2)2 → Mo(NMe2)2 + NtBu⁺ (rearranged) + 2 e⁻", "eV": {"ωB97M-V": 10.61, "PBE0-D3(BJ)": 10.26, "r²SCAN-D4": 10.34, "B2GP-PLYP-D3(BJ)": 11.2}, "agreement": "They agree on its sign, and span 0.94 eV (9% of ωB97M-V's).", "of_which_eV": {"zero-point": -0.14, "spin–orbit": 0.01}, "dissociation_energy_of_Mo(NtBu)(NMe2)2⁺_into_these_in_ωB97M-V_eV": 4.92}, {"dissociative attachment": "e⁻ + Mo(NtBu)(NMe2)2 → Mo(NMe2)2⁻ + NtBu", "eV": {"ωB97M-V": 4.01, "PBE0-D3(BJ)": 4.03, "r²SCAN-D4": 4.18, "B2GP-PLYP-D3(BJ)": 4.78}, "agreement": "They agree on its sign, and span 0.77 eV (19% of ωB97M-V's).", "of_which_eV": {"zero-point": -0.19, "spin–orbit": 0.01}, "dissociation_energy_of_Mo(NtBu)(NMe2)2⁻_into_these_in_ωB97M-V_eV": 4.66}, {"dissociative attachment": "e⁻ + Mo(NtBu)(NMe2)2 → Mo(NMe2)2 + NtBu⁻", "eV": {"ωB97M-V": 4.33, "PBE0-D3(BJ)": 4.14, "r²SCAN-D4": 4.15, "B2GP-PLYP-D3(BJ)": 4.95}, "agreement": "They agree on its sign, and span 0.81 eV (19% of ωB97M-V's).", "of_which_eV": {"zero-point": -0.23, "spin–orbit": 0.01}, "dissociation_energy_of_Mo(NtBu)(NMe2)2⁻_into_these_in_ωB97M-V_eV": 4.97}, {"ion pair": "e⁻ + Mo(NtBu)(NMe2)2 → Mo(NMe2)2⁻ + NtBu⁺ (rearranged) + e⁻", "eV": {"ωB97M-V": 10.02, "PBE0-D3(BJ)": 9.96, "r²SCAN-D4": 10.09, "B2GP-PLYP-D3(BJ)": 10.79}, "agreement": "They agree on its sign, and span 0.83 eV (8% of ωB97M-V's).", "of_which_eV": {"zero-point": -0.19, "spin–orbit": 0.01}}]}, {"parts": [{"species": "Mo(NtBu)(NMe2)", "name": "(tert-butylimido)(dimethylamido)molybdenum", "spins": {"Mo(NtBu)(NMe2)": "quartet", "Mo(NtBu)(NMe2)⁺": "triplet", "Mo(NtBu)(NMe2)⁻": "triplet"}, "in_ωB97M-V_eV": {"adiabatic ionisation energy": 6.3, "adiabatic electron affinity": 0.88}}, {"species": "NMe2", "name": "dimethylaminyl radical", "spins": {"NMe2": "doublet", "NMe2⁺": "singlet", "NMe2⁻": "singlet"}, "in_ωB97M-V_eV": {"adiabatic ionisation energy, to NMe2⁺ (rearranged)": 5.76, "adiabatic electron affinity": 0.47}, "notes": ["NMe2⁺ has 1 stretched or broken C–H bond (1.97 Å) and 1 new N–H contact at a bonding distance (1.02 Å).", "In the search's def2-SVP, the lowest form with the neutral's bonds is a triplet 3.2 eV higher, which may not be a minimum."]}], "thresholds": [{"bond dissociation energy at 0 K": "Mo(NtBu)(NMe2)2 → Mo(NtBu)(NMe2) + NMe2", "eV": {"ωB97M-V": 3.12, "PBE0-D3(BJ)": 2.87, "r²SCAN-D4": 2.85, "B2GP-PLYP-D3(BJ)": 3.44}, "agreement": "They agree on its sign, and span 0.59 eV (19% of ωB97M-V's).", "of_which_eV": {"zero-point": -0.16, "spin–orbit": 0.01}}, {"dissociative ionisation": "e⁻ + Mo(NtBu)(NMe2)2 → Mo(NtBu)(NMe2)⁺ + NMe2 + 2 e⁻", "eV": {"ωB97M-V": 9.42, "PBE0-D3(BJ)": 9.08, "r²SCAN-D4": 9.0, "B2GP-PLYP-D3(BJ)": 9.67}, "agreement": "They agree on its sign, and span 0.67 eV (7% of ωB97M-V's).", "of_which_eV": {"zero-point": -0.12, "spin–orbit": 0.01}, "dissociation_energy_of_Mo(NtBu)(NMe2)2⁺_into_these_in_ωB97M-V_eV": 3.74}, {"dissociative ionisation": "e⁻ + Mo(NtBu)(NMe2)2 → Mo(NtBu)(NMe2) + NMe2⁺ (rearranged) + 2 e⁻", "eV": {"ωB97M-V": 8.87, "PBE0-D3(BJ)": 8.75, "r²SCAN-D4": 8.84, "B2GP-PLYP-D3(BJ)": 9.17}, "agreement": "They agree on its sign, and span 0.42 eV (5% of ωB97M-V's).", "of_which_eV": {"zero-point": -0.01, "spin–orbit": 0.01}, "dissociation_energy_of_Mo(NtBu)(NMe2)2⁺_into_these_in_ωB97M-V_eV": 3.19}, {"dissociative attachment": "e⁻ + Mo(NtBu)(NMe2)2 → Mo(NtBu)(NMe2)⁻ + NMe2", "eV": {"ωB97M-V": 2.24, "PBE0-D3(BJ)": 2.3, "r²SCAN-D4": 2.35, "B2GP-PLYP-D3(BJ)": 2.69}, "agreement": "They agree on its sign, and span 0.45 eV (20% of ωB97M-V's).", "of_which_eV": {"zero-point": -0.2, "spin–orbit": 0.0}, "dissociation_energy_of_Mo(NtBu)(NMe2)2⁻_into_these_in_ωB97M-V_eV": 2.88}, {"dissociative attachment": "e⁻ + Mo(NtBu)(NMe2)2 → Mo(NtBu)(NMe2) + NMe2⁻", "eV": {"ωB97M-V": 2.65, "PBE0-D3(BJ)": 2.47, "r²SCAN-D4": 2.45, "B2GP-PLYP-D3(BJ)": 2.98}, "agreement": "They agree on its sign, and span 0.53 eV (20% of ωB97M-V's).", "of_which_eV": {"zero-point": -0.23, "spin–orbit": 0.01}, "dissociation_energy_of_Mo(NtBu)(NMe2)2⁻_into_these_in_ωB97M-V_eV": 3.3}, {"ion pair": "e⁻ + Mo(NtBu)(NMe2)2 → Mo(NtBu)(NMe2)⁻ + NMe2⁺ (rearranged) + e⁻", "eV": {"ωB97M-V": 8.0, "PBE0-D3(BJ)": 8.18, "r²SCAN-D4": 8.34, "B2GP-PLYP-D3(BJ)": 8.42}, "agreement": "They agree on its sign, and span 0.42 eV (5% of ωB97M-V's).", "of_which_eV": {"zero-point": -0.05, "spin–orbit": 0.0}}]}], "notes": ["In ωB97M-V the lowest dissociative ionisation here is e⁻ + Mo(NtBu)(NMe2)2 → Mo(NtBu)(NMe2) + NMe2⁺ (rearranged) + 2 e⁻, at 8.87 eV. It's the lowest in the other methods too.", "Of the thresholds given, the lowest whose ion keeps its own bonds is e⁻ + Mo(NtBu)(NMe2)2 → Mo(NtBu)(NMe2)⁺ + NMe2 + 2 e⁻, at 9.42 eV.", "In ωB97M-V the lowest dissociative attachment here is e⁻ + Mo(NtBu)(NMe2)2 → Mo(NtBu)(NMe2)⁻ + NMe2, at 2.24 eV. It's the lowest in the other methods too."]}, "structures": [{"species": "Mo(NtBu)(NMe2)2", "spin": "singlet", "spins_relaxed": ["singlet", "triplet"], "electronic_energies_of_other_low_spins_over_this_one_eV": {"triplet": {"ωB97M-V": 0.14, "PBE0-D3(BJ)": -0.02, "r²SCAN-D4": 0.02, "B2GP-PLYP-D3(BJ)": 0.35}}, "starts_relaxed": {"by the learned potential": 66, "by DFT": 4}, "in_ωB97X-D3(BJ)": {"parts": [{"part": "Mo", "count": 1, "Hirshfeld_charge_e": 0.42}, {"part": "NtBu", "count": 1, "distances_Å": {"Mo–N": 1.691}, "Hirshfeld_charge_e": -0.2}, {"part": "NMe2", "count": 2, "distances_Å": {"Mo–N": 1.936}, "Hirshfeld_charge_e": -0.11}], "angles_degrees": {"N–Mo–N": [112, 136]}, "zero_point_energy_eV": 7.95, "atoms_Å": "Mo 0.000 0.000 0.000; C 2.509 2.817 0.934; C 1.172 2.441 1.585; C 1.380 2.047 3.053; C 0.169 3.596 1.474; N 0.630 1.304 0.872; H 2.963 3.677 1.452; H 3.207 1.967 0.977; H 2.360 3.083 -0.124; H 0.423 1.748 3.507; H 1.791 2.892 3.628; H 2.082 1.201 3.126; H 0.009 3.866 0.419; H -0.801 3.300 1.902; H 0.540 4.483 2.012; C -0.759 -2.790 0.504; N -0.229 -1.576 1.100; C 0.068 -1.745 2.511; H -0.979 -2.645 -0.566; H -1.701 -3.101 0.994; H -0.036 -3.624 0.581; H 0.817 -2.544 2.663; H 0.464 -0.812 2.930; H -0.844 -2.022 3.074; C -0.066 1.720 -2.526; N -0.310 0.454 -1.858; C -0.854 -0.543 -2.764; H -1.002 2.128 -2.950; H 0.657 1.595 -3.355; H 0.342 2.451 -1.817; H -1.035 -1.498 -2.246; H -1.820 -0.213 -3.191; H -0.159 -0.748 -3.600"}}, {"species": "Mo(NtBu)(NMe2)2⁺", "spin": "doublet", "⟨S²⟩_in_ωB97M-V": 0.77, "starts_relaxed": {"by the learned potential": 34, "by DFT": 4}, "in_ωB97X-D3(BJ)": {"parts": [{"part": "Mo", "count": 1, "Hirshfeld_charge_e": 0.78, "Hirshfeld_spin": 1.05}, {"part": "NtBu", "count": 1, "distances_Å": {"Mo–N": 1.677}, "Hirshfeld_charge_e": 0.02, "Hirshfeld_spin": -0.02}, {"part": "NMe2", "count": 2, "distances_Å": {"Mo–N": 1.909}, "Hirshfeld_charge_e": 0.1, "Hirshfeld_spin": -0.01}], "angles_degrees": {"N–Mo–N": [111, 112, 137]}, "zero_point_energy_eV": 7.981, "atoms_Å": "Mo 0.000 0.000 0.000; C 2.911 -0.514 -2.576; C 1.720 0.449 -2.587; C 0.796 0.178 -3.780; C 2.185 1.910 -2.559; N 0.936 0.223 -1.374; H 2.569 -1.560 -2.569; H 3.550 -0.337 -1.697; H 3.521 -0.360 -3.478; H 1.351 0.334 -4.717; H -0.067 0.860 -3.773; H 0.429 -0.859 -3.764; H 2.783 2.122 -3.458; H 1.326 2.597 -2.547; H 2.809 2.107 -1.675; C -1.887 2.173 -0.986; N -1.507 1.172 0.011; C -2.453 1.110 1.126; H -2.883 1.936 -1.395; H -1.930 3.171 -0.518; H -1.159 2.194 -1.805; H -3.459 0.842 0.763; H -2.149 0.354 1.868; H -2.506 2.084 1.638; C 1.864 -2.241 0.874; N 0.686 -1.402 1.096; C -0.019 -1.742 2.333; H 2.365 -1.958 -0.058; H 2.569 -2.124 1.713; H 1.564 -3.301 0.816; H 0.646 -1.609 3.201; H -0.363 -2.789 2.304; H -0.901 -1.100 2.481"}}, {"species": "Mo(NtBu)(NMe2)2⁻", "spin": "doublet", "⟨S²⟩_in_ωB97M-V": 0.76, "spins_relaxed": ["doublet", "quartet"], "electronic_energies_of_other_low_spins_over_this_one_eV": {"quartet": {"ωB97M-V": 0.35, "PBE0-D3(BJ)": 0.2, "r²SCAN-D4": 0.26, "B2GP-PLYP-D3(BJ)": 0.51}}, "starts_relaxed": {"by the learned potential": 68, "by DFT": 6}, "in_ωB97X-D3(BJ)": {"parts": [{"part": "Mo", "count": 1, "Hirshfeld_charge_e": 0.33, "Hirshfeld_spin": 0.93}, {"part": "NtBu", "count": 1, "distances_Å": {"Mo–N": 1.742}, "Hirshfeld_charge_e": -0.52, "Hirshfeld_spin": -0.03}, {"part": "NMe2", "count": 2, "distances_Å": {"Mo–N": 2.012}, "Hirshfeld_charge_e": -0.4, "Hirshfeld_spin": 0.05}], "angles_degrees": {"N–Mo–N": [115, 122, 123]}, "zero_point_energy_eV": 7.829, "atoms_Å": "Mo 0.000 0.000 0.000; C 1.666 3.585 0.007; C 0.778 2.891 1.055; C 1.559 2.731 2.371; C -0.488 3.728 1.299; N 0.393 1.598 0.572; H 1.993 4.587 0.341; H 2.555 2.966 -0.192; H 1.111 3.688 -0.940; H 0.925 2.234 3.121; H 1.892 3.706 2.772; H 2.441 2.093 2.200; H -1.063 3.812 0.363; H -1.130 3.226 2.040; H -0.241 4.742 1.664; C -2.037 -2.087 0.831; N -0.795 -1.432 1.168; C -0.408 -1.691 2.531; H -0.680 0.979 -2.783; H -2.886 -1.749 1.467; H -1.964 -3.193 0.950; H -0.251 -2.778 2.720; H 0.533 -1.171 2.763; H -1.177 -1.348 3.262; C 1.386 -1.582 -2.201; N 0.404 -0.572 -1.888; C 0.052 0.203 -3.051; H 2.334 -1.150 -2.598; H 1.011 -2.296 -2.970; H 1.643 -2.162 -1.300; H -2.310 -1.880 -0.216; H 0.936 0.709 -3.504; H -0.399 -0.429 -3.852"}}], "notes_on_the_results": {"doubts": ["The double hybrid lies 0.70 eV outside the other functionals' range for e⁻ + Mo(NtBu)(NMe2)2 → Mo(NMe2)2⁻ + NtBu⁺ (rearranged) + e⁻ (and over 0.6 eV for 1 more threshold). Either side may be wrong, as where one determinant describes a species badly.", "The methods disagree on the spin of Mo(NtBu)(NMe2)2: the triplet is lower in PBE0-D3(BJ), by up to 0.02 eV. The relaxed Mo(NtBu)(NMe2)2 is taken as the singlet in every method.", "In the reference determinant of B2GP-PLYP-D3(BJ), Mo(NMe2)2⁻ is a mixture of spins (⟨S²⟩ is 4.14, against 3.75 for a pure quartet), which makes B2GP-PLYP-D3(BJ) less sure.", "The methods disagree on the spin of Mo(NtBu)(NMe2)⁺: the singlet is lower in B2GP-PLYP-D3(BJ), by up to 0.02 eV. The relaxed Mo(NtBu)(NMe2)⁺ is taken as the triplet in every method.", "In the reference determinant of B2GP-PLYP-D3(BJ), Mo(NtBu)(NMe2)⁺ is a mixture of spins (⟨S²⟩ is 2.31, against 2.00 for a pure triplet), which makes B2GP-PLYP-D3(BJ) less sure.", "In the reference determinant of B2GP-PLYP-D3(BJ), Mo(NtBu)(NMe2)⁻ is a mixture of spins (⟨S²⟩ is 2.26, against 2.00 for a pure triplet), which makes B2GP-PLYP-D3(BJ) less sure.", "In the reference determinant of B2GP-PLYP-D3(BJ), Mo(NtBu)(NMe2)2 at the anion's structure is a mixture of spins (⟨S²⟩ is 2.17, against 2.00 for a pure triplet), which makes B2GP-PLYP-D3(BJ) less sure."]}, "run_times": ["search over shapes, conformers and spins, with the learned potential OrbMol-v2, 3 runs (14 to 33 atoms): 24 to 306 s each on 4 vCPUs (AMD EPYC).", "ωB97X-D3(BJ) relaxations of a neutral species, with its vibrations, and its single points in four functionals and with spin–orbit coupling, and its ions at that structure, its Hartree–Fock orbitals and its dipole in small fields, in PySCF, 2 runs (24 to 33 atoms): 3,210 to 3,361 s each on 16 vCPUs (AMD EPYC).", "search over the ions' shapes, conformers and spins, with the learned potential OrbMol-v2, 5 runs (9 to 33 atoms): 78 to 508 s each on 4 vCPUs (AMD EPYC).", "ωB97X-D3(BJ) relaxations of a cation, with its vibrations, and its single points in four functionals and with spin–orbit coupling, in PySCF, 2 runs (24 to 33 atoms): 1,873 to 3,913 s each on 16 vCPUs (AMD EPYC, Intel Xeon).", "ωB97X-D3(BJ) relaxations of an anion, with its vibrations, and its single points in four functionals and with spin–orbit coupling, in PySCF, 2 runs (24 to 33 atoms): 2,491 to 6,355 s each on 16 vCPUs (AMD EPYC).", "ωB97X-D3(BJ) relaxations of a neutral species, with its vibrations, and its single points in four functionals and with spin–orbit coupling, and its ions at that structure, its Hartree–Fock orbitals and its dipole in small fields, in PySCF (19 atoms): 1,839 s on 8 vCPUs (AMD EPYC).", "ωB97X-D3(BJ) relaxations of a cation, with its vibrations, and its single points in four functionals and with spin–orbit coupling, in PySCF (19 atoms): 2,523 s on 8 vCPUs (AMD EPYC).", "ωB97X-D3(BJ) relaxations of an anion, with its vibrations, and its single points in four functionals and with spin–orbit coupling, in PySCF (19 atoms): 2,958 s on 8 vCPUs (AMD EPYC).", "ωB97X-D3(BJ) relaxations of a neutral species, with its vibrations, and its single points in four functionals and with spin–orbit coupling, and its ions at that structure, its Hartree–Fock orbitals and its dipole in small fields, in PySCF, 2 runs (9 to 14 atoms): 333 to 732 s each on 4 vCPUs (AMD EPYC).", "ωB97X-D3(BJ) relaxations of a cation, with its vibrations, and its single points in four functionals and with spin–orbit coupling, in PySCF, 2 runs (9 to 14 atoms): 185 to 588 s each on 4 vCPUs (AMD EPYC, Intel Xeon).", "ωB97X-D3(BJ) relaxations of an anion, with its vibrations, and its single points in four functionals and with spin–orbit coupling, in PySCF, 2 runs (9 to 14 atoms): 236 to 656 s each on 4 vCPUs (AMD EPYC)."]}